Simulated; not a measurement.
{"fragment": "Al(CH3CH(CH2)CH3)2", "formula": "AlC8H18", "abbreviations": {"CH3CH(CH2)CH3": "isobutyl, C4H9"}, "face": "NiAl(110)", "about": "Part of a network of reactions for the thermal atomic layer deposition of NiAl on itself. The slab was cut from the crystal at rev-vdW-DF2's lattice (a = 2.881 Å), and is 6.2 Å thick, with its lowest 50% of atoms held and Al and Ni outermost. In rev-vdW-DF2 it had the lowest surface energy of 8 endings of 5 low-index faces that aren't polar, each in its smallest cell, at chemical potentials midway between those of the film's equilibria with its two neighbouring solids. In rev-vdW-DF2's tests of this slab with Cl, CO and an adatom, a finer k-mesh than the energies' moved an energy of adsorption by up to 0.02 eV (1.2%), a wider cell (where the site was the same) by 0.01 eV (1.1%), and more held layers by 0.04 eV (2.9%), where the percentages are of those energies' mean size.", "method": "Plane-wave PAW DFT. rev-vdW-DF2 made the structures and vibrations, from starts that learned potentials proposed, and r²SCAN+rVV10, optB88-vdW and RPBE are single points on those structures. optB88-vdW is close kin to rev-vdW-DF2, so their agreement shows little, and RPBE has no dispersion, so it binds large fragments too weakly. A star marks what is adsorbed. Each fragment is alone in its cell on a clean face, where a film that grows is crowded and rough. Energies are electronic, with no zero-point energy unless they say so. The slab is Al32Ni32, with its lowest 32 atoms held, in a cell of 0.94 nm² by 25 Å, with a dipole correction. Its k-mesh is 2×2 shifted for structures and 3×3 for energies, which are extrapolated from a Gaussian smearing of 0.2 eV. Each energy had a search for lower electronic states. rev-vdW-DF2's also tested for a magnet, and the other methods have spin only where it found one. Free molecules and solids were relaxed in rev-vdW-DF2 too, in cells and meshes of their own, and each method has one cutoff for them and the slab. Atoms count as bonded within 1.22 times the sum of their covalent radii plus 0.1 Å, and hollows of different stacking aren't told apart. Wavenumbers are with the slab held still, so by the reduced mass the stretch of a bond to one of its atoms is too low, by up to about half where that atom is much the lighter.", "search": "The learned potential PET-MAD relaxed 112 starts, which were made by docking it at random sites. It then tried 96 changes to the lowest. Another learned potential relaxed 144 more starts. DFT relaxed 5 of the proposed structures.", "known_errors": ["Against 9 binding energies of H, O and small molecules on Ru, Rh and Ir, derived from measurements, the mean absolute error was 0.33 eV (29% of the mean size) in rev-vdW-DF2, 0.49 (43%) in r²SCAN+rVV10, 0.33 (29%) in optB88-vdW and 0.29 (25%) in RPBE. In rev-vdW-DF2, all of them were too strong. RPBE's error is mostly that of NH₃ and two alkanes, which it binds too weakly or not at all. In rev-vdW-DF2, 7 differences between them of over 0.2 eV (0.61 on average) were 25% off, and 100% had the right sign. So rev-vdW-DF2 missed our pass mark (0.2 eV and 25%, with differences under 50% off and 85% right in sign). Trends between faces are barely tested. No measured case had a halogen, a precursor or a large ligand, or was on Mo or a compound.", "In all 26 whole reactions that were checked against tabulated enthalpies (of metal halides, carbonyls and RuO₄), all four methods put the way from the gaseous precursor to the film too far uphill, by a mean 1.6 to 1.9 eV a molecule (47% to 57% of the mean size). Their spread doesn't show this error, and how it's shared among the steps is unknown.", "A random 75 early fragments were searched again, about three times as hard and from another seed. In rev-vdW-DF2 that found a state over 0.1 eV lower (3% of a mean formation energy) in 6 of them, by at most 0.8 eV. The larger ones among them had had about 50 to 65 starts on PET-MAD, where later ones have 112."], "formation_energy_eV": {"reaction": "Al(solid) + 8 CH4(g) → Al(CH3CH(CH2)CH3)2* + 7 H2(g)", "rev-vdW-DF2": 3.69, "r²SCAN+rVV10": 4.22, "optB88-vdW": 3.44, "RPBE": 6.09, "range": "2.65 eV, 61% of their mean size (0.78 eV without RPBE)", "signs": "agree"}, "in_rev-vdW-DF2": {"bonded": "Al to 2 Al and 2 Ni", "bonds_to_the_slab_Å": {"Al1–Ni(s)": [2.49, 2.64], "Al1–Al(s)": [2.9, 2.98]}, "own_bonds_Å": {"Al1–C2": 2.01, "C2–C5": 1.53, "C5–C7": 1.53, "C5–C11": 1.53, "Al1–C15": 2.03, "C15–C18": 1.54, "C18–C20": 1.53, "C18–C24": 1.53}, "bader_charge_e": 0.4, "bader_charges_e": {"Al1": 1.88, "C2": -0.67, "C5": 0.07, "C7": 0.01, "C11": 0.02, "C15": -0.67, "C18": 0.07, "C20": 0.02, "C24": 0.01}, "work_function_eV": {"clean": 4.89, "with_it": 4.57}, "d_band_centre_of_the_bonded_atoms_when_clean_eV": -1.53, "largest_move_of_a_slab_atom_Å": 0.08, "wavenumbers_cm-1": "28 31 43 45 57 64 70 76 95 135 166 187 200 236 242 261 267 311 338 368 373 405 413 572 588 595 663 795 804 889 894 925 934 938 940 971 994 1033 1042 1133 1139 1149 1153 1176 1180 1285 1291 1297 1299 1341 1343 1359 1362 1380 1381 1422 1427 1432 1435 1442 1444 1446 1451 2726 2790 2862 2873 2905 2906 2913 2914 2916 2921 2964 2970 2981 2981 2986 2987 2989 2992", "poses_and_their_eV_above_it_on_the_structures_mesh": [["Al to 2 Al and 2 Ni", 0.0], ["Al to 1 Ni", 0.1]], "structure_Å": "Al1 0.00 0.00 2.03; C2 -1.36 0.79 3.29; H3 -0.93 0.59 4.29; H4 -2.23 0.11 3.20; C5 -1.83 2.25 3.23; H6 -2.10 2.50 2.17; C7 -0.72 3.21 3.64; H8 0.18 3.10 3.00; H9 -0.41 3.03 4.68; H10 -1.05 4.26 3.56; C11 -3.10 2.47 4.05; H12 -2.93 2.24 5.11; H13 -3.44 3.52 3.97; H14 -3.92 1.83 3.69; C15 1.35 -1.13 3.03; H16 0.81 -1.34 3.98; H17 1.51 -2.13 2.58; C18 2.71 -0.50 3.36; H19 3.25 -0.34 2.40; C20 3.58 -1.44 4.19; H21 3.72 -2.41 3.68; H22 4.58 -1.00 4.38; H23 3.12 -1.64 5.17; C24 2.56 0.87 4.03; H25 2.03 1.58 3.38; H26 1.99 0.78 4.97; H27 3.54 1.31 4.27; Al(s) -1.83 1.11 -0.05; Al(s) 1.57 -1.29 -0.03; Ni(s) 0.67 1.05 -0.13; Ni(s) -0.92 -1.21 -0.13"}, "run_times": ["a search for a fragment's poses with the learned potential PET-MAD (91 atoms): 881 s on 16 vCPUs (AMD EPYC).", "relaxations with a learned potential, and not DFT (91 atoms): 36 s on one shared H100.", "rev-vdW-DF2 relaxation of a slab, 6 runs (64 to 91 atoms): 23 to 238 s each on 16 vCPUs (AMD EPYC).", "rev-vdW-DF2 single point on a slab, with a search for lower electronic states, 3 runs (64 to 91 atoms): 12 to 236 s each on 16 vCPUs (AMD EPYC).", "r²SCAN+rVV10 single point on a slab, with a search for lower electronic states, 2 runs (64 to 91 atoms): 68 to 148 s each on 16 vCPUs (AMD EPYC).", "optB88-vdW single point on a slab, with a search for lower electronic states, 2 runs (64 to 91 atoms): 25 to 73 s each on 16 vCPUs (AMD EPYC).", "RPBE single point on a slab, with a search for lower electronic states, 2 runs (64 to 91 atoms): 17 to 34 s each on 16 vCPUs (AMD EPYC).", "rev-vdW-DF2 force constants of an adsorbate by finite differences in the DFT code, 5 runs (91 atoms): 412 to 562 s each on 16 vCPUs (AMD EPYC)."]}